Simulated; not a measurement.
{"formula": "CdMoTeO6", "space_group": "P-42_1m", "property": "relaxed structure and ground state", "method": {"name": "r²SCAN0", "program": "dft", "in_general": "The crystal is relaxed with density functional theory in a plane-wave PAW code, using r²SCAN0, a hybrid of r²SCAN with a quarter of exact exchange, with spin. DFT starts from a learned potential's guess (PET-MAD or PET-OMat) where that lies near the starting structure, and from the starting structure too where the guess goes far. A few collinear magnetic orders are tried wherever a moment survives, and the relaxation keeps the starting symmetry unless such an order lowers it. All this is at 0 K, for perfectly ordered crystals, without zero-point energy, spin–orbit coupling, a Hubbard U or long-range dispersion forces. Here r²SCAN relaxes each crystal first and searches its magnetic orders. r²SCAN0 then relaxes it again on a coarser k-mesh, and its energy is corrected to the usual mesh by the change that r²SCAN shows between the two. In HSE06, where we tested it, that leaves an error of about 2 meV per atom in an insulator, and up to 20 in a metal. Where both functionals give a crystal no moments and a gap of over 0.15 eV, and r²SCAN shows that the coarser mesh displaces its structure, that is corrected in the same way."}, "values": {"volume_Å3_per_atom": 13.97, "density_g_per_cm3": 5.7, "formation_energy_eV_per_atom": -1.58, "band_gap_eV": 5.44, "least_direct_gap_eV": 5.59, "magnetic_order": "none"}, "structure": {"cell": {"a": 5.248, "c": 9.133}, "sites": [["Cd", "2a", 0, 0, 0], ["Mo", "2c", 0, 0.5, 0.3118], ["Te", "2c", 0, 0.5, 0.7442], ["O", "4e", 0.1804, 0.6804, 0.4243], ["O", "4e", 0.2818, 0.7818, 0.7873], ["O", "4e", 0.3088, 0.8088, 0.123]], "relaxed_in": "r²SCAN0", "starting_structure": "a measured one from the Crystallography Open Database", "before_relaxation": {"space_group": "P-42_1m", "cell": {"a": 5.286, "c": 9.066}, "sites": [["Cd", "2a", 0, 0, 0], ["Mo", "2c", 0, 0.5, 0.314], ["Te", "2c", 0, 0.5, 0.7424], ["O", "4e", 0.1803, 0.6803, 0.4299], ["O", "4e", 0.2821, 0.7821, 0.7872], ["O", "4e", 0.309, 0.809, 0.1231]]}}, "measured": ["Measured at an unlisted temperature: a = 5.286 Å and c = 9.066 Å (Zhao et al., Journal of Materials Chemistry C, 2013; COD 7233205). The relaxed volume is 0.7% smaller. In the measured cell, the relaxed fractional coordinates put every atom within 0.06 Å of its measured place."], "notes_on_the_results": {"notes": ["Relaxed CdMoTeO₆: space group P-42_1m, 18 atoms in the primitive cell, 13.97 Å³ per atom, 5.70 g/cm³", "Neighbours: Cd has 8 O (4 at 2.21 and 4 at 2.70 Å). Mo has 4 O (2 at 1.69 and 2 at 1.86 Å) [MoO₄ tetrahedron, angles 105 to 122°]. Te has 4 O (2 at 1.87 and 2 at 2.13 Å, the nearest two 99° apart). O1 has 1 Mo at 1.69 Å. O2 has 1 Mo at 1.86 Å, 1 Te at 2.13 Å (Mo–O–Te 140°) and 2 Cd at 2.70 Å. O3 has 1 Te at 1.87 Å and 2 Cd at 2.21 Å. The shortest Cd–Cd distance is 3.71 Å and Cd–Mo 3.87 Å.", "The strongest bonds, judged by their lengths, form layers, and the shortest contact between those is O–O at 3.05 Å.", "Formation energy: −1.580 eV per atom, from hcp Cd (space group P6_3/mmc), bcc Mo (space group Im-3m), trigonal Te (space group P3_121) and O₂ molecules.", "Magnetism: no moments.", "r²SCAN had relaxed the crystal to 14.17 Å³ per atom.", "Band gap (r²SCAN0): 5.44 eV, indirect, from A to a point near k = (0.48, 0, 0.44). The least direct gap is 5.59 eV, at a point near k = (0.46, 0.04, 0.5). On this structure r²SCAN's gap is 3.64 eV, and its least direct gap is 3.76 eV. Here k is in the reciprocal axes of the conventional cell."]}, "run_times": {"this_calculation": ["r²SCAN single point, 3 runs (18 atoms): from 10 s (18 k-points) to 23 s (150 k-points) on 4 vCPUs (AMD EPYC), summing to 45 s.", "r²SCAN relaxation (18 atoms, 36 k-points, 7 steps): 16 s on 4 vCPUs (AMD EPYC).", "r²SCAN relaxation (18 atoms, 150 k-points, 2 steps): 17 s on 16 vCPUs (Intel Xeon).", "r²SCAN0 relaxation (18 atoms, 18 k-points, 9 steps): 98 s on 16 vCPUs (Intel Xeon).", "r²SCAN single point with band energies, 3 runs (18 atoms, 36 k-points): from 14 s (bands at 38 k-points) to 19 s (bands at 29 k-points) on 4 vCPUs (AMD EPYC), summing to 52 s.", "r²SCAN0 single point with band energies (18 atoms, 18 k-points, bands at 2 k-points): 19 s on 16 vCPUs (AMD EPYC).", "Together these used 43 vCPU-minutes."]}}